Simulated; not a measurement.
{"formula": "MgGeN2", "space_group": "Pna2_1", "property": "phonon spectrum", "method": {"name": "harmonic phonons by finite displacements in r²SCAN", "program": "The DFT code for the forces and phonopy 4.13 for the interpolation, with our own scripts for the force constants and sums", "known_error": "In our tests of r²SCAN on insulators without moments, the highest optical frequency at Γ, without any longitudinal shift, was typically 1.3% from the measured one (91 crystals) and the entropy at 298 K 1.2% (62), with nine in ten within about 6 and 4%, but one soft polar mode was 30% too low."}, "notes": ["The force constants are from frozen waves at 12 distinct wavevectors, on a superlattice that is at least 10 Å across.", "The LO–TO splitting is from Born charges and ε∞ found by perturbation theory with r²SCAN.", "The optical frequencies at Γ are without the shift of the longitudinal modes.", "The sums over the modes are given whether or not the crystal survives to each temperature, and leave out anharmonicity and thermal expansion.", "An instability between the calculated wavevectors could be missed, as could a weak one to a uniform strain.", "The Debye temperature is that of a Debye spectrum with the same mean frequency, and can lie far from the usual one, which rests on the sound waves.", "The dispersion's lines are in the reciprocal axes of the conventional cell, and run from Γ up to the wave that doubles the primitive cell. A point with * is interpolated, which is least sure for the lowest branches, and can make a real mode imaginary. At ζ = 0 the longitudinal modes have their shift for that direction.", "Wavevectors q are in the reciprocal axes of the conventional cell.", "The remaining notes are on the crystal's structure and ground state.", "The gap in r²SCAN is typically 20 to 30% too narrow, by our tests."], "structure": {"cell": {"a": 5.497, "b": 6.606, "c": 5.171}, "sites": [["Mg", "4a", 0.0849, 0.1234, 0], ["Ge", "4a", 0.0736, 0.6258, 0.0078], ["N", "4a", 0.0598, 0.6066, 0.3673], ["N", "4a", 0.1006, 0.1439, 0.406]], "relaxed_in": "r²SCAN", "starting_structure": "a calculated one from the Materials Project"}, "values": {"has_imaginary_modes": false, "highest_frequency_cm-1": 834, "optical_frequencies_at_gamma_cm-1": [167, 168, 169, 199, 229, 233, 236, 250, 260, 289, 297, 298, 302, 319, 328, 329, 357, 368, 375, 388, 402, 462, 475, 490, 494, 512, 516, 537, 542, 577, 586, 586, 596, 617, 649, 650, 672, 694, 715, 729, 737, 752, 774, 776, 793], "highest_longitudinal_frequency_at_gamma_cm-1": 834, "frequencies_at_zone_boundary_cm-1": {"q = (0, 1/2, 0)": [116, 116, 120, 120, 172, 172, 224, 224, 250, 250, 255, 255, 281, 281, 294, 294, 332, 332, 338, 338, 369, 369, 382, 382, 470, 470, 480, 480, 520, 520, 542, 542, 587, 587, 593, 593, 648, 648, 690, 690, 705, 705, 751, 751, 771, 771, 814, 814], "q = (0, 0, 1/2)": [120, 120, 131, 131, 171, 171, 178, 178, 205, 205, 226, 226, 272, 272, 280, 280, 283, 283, 388, 388, 399, 399, 418, 418, 488, 488, 501, 501, 517, 517, 535, 535, 590, 590, 613, 613, 647, 647, 674, 674, 707, 707, 710, 710, 784, 784, 812, 812], "q = (1/2, 0, 0)": [125, 125, 127, 127, 152, 152, 224, 224, 232, 232, 240, 240, 255, 255, 295, 295, 306, 306, 355, 355, 388, 388, 398, 398, 468, 468, 485, 485, 516, 516, 557, 557, 585, 585, 613, 613, 643, 643, 651, 651, 716, 716, 747, 747, 774, 774, 806, 806], "q = (1/2, 1/2, 0)": [136, 136, 146, 146, 187, 187, 203, 203, 239, 239, 242, 242, 273, 273, 312, 312, 323, 323, 339, 339, 355, 355, 378, 378, 477, 477, 478, 478, 524, 524, 536, 536, 589, 589, 622, 622, 631, 631, 672, 672, 717, 717, 742, 742, 794, 794, 795, 795], "q = (0, 1/2, 1/2)": [148, 148, 153, 153, 166, 166, 192, 192, 212, 212, 226, 226, 257, 257, 287, 287, 324, 324, 348, 348, 393, 393, 403, 403, 472, 472, 496, 496, 517, 517, 542, 542, 588, 588, 622, 622, 647, 647, 682, 682, 704, 704, 720, 720, 783, 783, 816, 816], "q = (1/2, 0, 1/2)": [167, 167, 167, 167, 191, 191, 191, 191, 209, 209, 209, 209, 228, 228, 228, 228, 320, 320, 320, 320, 423, 423, 423, 423, 494, 494, 494, 494, 540, 540, 540, 540, 612, 612, 612, 612, 654, 654, 654, 654, 706, 706, 706, 706, 800, 800, 800, 800], "q = (1/2, 1/2, 1/2)": [171, 171, 173, 173, 180, 180, 187, 187, 220, 220, 221, 221, 248, 248, 252, 252, 332, 332, 336, 336, 389, 389, 391, 391, 487, 487, 497, 497, 517, 517, 553, 553, 616, 616, 622, 622, 648, 648, 664, 664, 702, 702, 718, 718, 792, 792, 808, 808]}, "dispersion_cm-1": {"(ζ, 0, 0)": {"ζ = 0": [0, 0, 0, 167, 168, 169, 199, 229, 233, 236, 250, 260, 289, 297, 298, 302, 319, 329, 329, 357, 368, 375, 388, 402, 462, 475, 490, 495, 512, 537, 542, 553, 577, 586, 596, 617, 644, 649, 650, 674, 694, 729, 737, 752, 774, 776, 779, 833], "ζ = 1/4*": [63, 71, 116, 160, 168, 183, 186, 210, 222, 235, 240, 254, 272, 274, 300, 301, 310, 325, 348, 363, 373, 386, 395, 396, 462, 475, 486, 487, 514, 525, 553, 555, 580, 588, 601, 617, 642, 643, 654, 661, 704, 724, 741, 750, 773, 777, 786, 825], "ζ = 1/2": [125, 125, 127, 127, 152, 152, 224, 224, 232, 232, 240, 240, 255, 255, 295, 295, 306, 306, 355, 355, 388, 388, 398, 398, 468, 468, 485, 485, 516, 516, 557, 557, 585, 585, 613, 613, 643, 643, 651, 651, 716, 716, 747, 747, 774, 774, 806, 806]}, "(0, ζ, 0)": {"ζ = 0": [0, 0, 0, 167, 168, 169, 199, 229, 233, 236, 250, 260, 290, 297, 298, 302, 319, 328, 329, 360, 368, 375, 390, 402, 462, 475, 494, 495, 512, 516, 542, 545, 577, 586, 586, 596, 646, 649, 672, 694, 702, 715, 737, 752, 772, 774, 793, 830], "ζ = 1/4*": [60, 61, 97, 161, 162, 186, 207, 208, 232, 260, 262, 267, 272, 280, 296, 298, 326, 328, 345, 347, 363, 370, 387, 394, 463, 475, 485, 489, 517, 518, 543, 543, 583, 587, 587, 596, 647, 648, 679, 695, 701, 711, 743, 753, 771, 772, 800, 826], "ζ = 1/2": [116, 116, 120, 120, 172, 172, 224, 224, 250, 250, 255, 255, 281, 281, 294, 294, 332, 332, 338, 338, 369, 369, 382, 382, 470, 470, 480, 480, 520, 520, 542, 542, 587, 587, 593, 593, 648, 648, 690, 690, 705, 705, 751, 751, 771, 771, 814, 814]}, "(0, 0, ζ)": {"ζ = 0": [0, 0, 0, 167, 168, 169, 199, 229, 233, 236, 250, 260, 289, 297, 300, 302, 319, 328, 329, 357, 372, 375, 388, 402, 462, 490, 494, 511, 516, 517, 537, 542, 577, 586, 595, 617, 649, 650, 672, 676, 696, 715, 729, 737, 774, 776, 793, 834], "ζ = 1/4": [66, 73, 129, 155, 163, 177, 183, 199, 201, 232, 243, 250, 257, 269, 269, 294, 299, 345, 363, 383, 384, 392, 397, 408, 469, 494, 496, 509, 517, 517, 533, 541, 587, 590, 593, 617, 647, 650, 672, 675, 699, 713, 720, 722, 780, 781, 798, 828], "ζ = 1/2": [120, 120, 131, 131, 171, 171, 178, 178, 205, 205, 226, 226, 272, 272, 280, 280, 283, 283, 388, 388, 399, 399, 418, 418, 488, 488, 501, 501, 517, 517, 535, 535, 590, 590, 613, 613, 647, 647, 674, 674, 707, 707, 710, 710, 784, 784, 812, 812]}}, "density_of_states": {"bin_width_cm-1": 50, "percent_of_modes": [0, 1, 4, 10, 10, 9, 5, 8, 3, 8, 8, 5, 8, 5, 8, 5, 3]}, "mean_frequency_cm-1": 445, "mean_frequency_by_element_cm-1": {"Mg": 335, "Ge": 281, "N": 582}, "debye_temperature_of_the_mean_frequency_K": 854, "widest_gap_cm-1": 39, "branch_groups": [{"branches": 24, "range_cm-1": [0, 423], "kinetic_energy_percent": {"Ge": 44, "Mg": 42, "N": 14}}, {"branches": 8, "range_cm-1": [462, 557], "kinetic_energy_percent": {"N": 77, "Mg": 20}}, {"branches": 12, "range_cm-1": [577, 753], "kinetic_energy_percent": {"N": 90}}, {"branches": 4, "range_cm-1": [770, 834], "kinetic_energy_percent": {"N": 93}}], "zero_point_energy_meV_per_atom": 82.8, "vibrational_free_energy_meV_per_atom": {"50 K": 83, "100 K": 82, "200 K": 77, "298 K": 65, "600 K": -3, "1000 K": -146}, "vibrational_entropy_J_per_K_mol_atoms": {"50 K": 0.4, "100 K": 2.4, "200 K": 8.3, "298 K": 14.2, "600 K": 28.2, "1000 K": 40.0}, "isochoric_heat_capacity_J_per_K_mol_atoms": {"50 K": 1.2, "100 K": 5.1, "200 K": 12.3, "298 K": 17.0, "600 K": 22.3, "1000 K": 23.9}, "isochoric_specific_heat_at_298_K_J_per_g_K": 0.544, "mean_on_site_force_constant_N_per_m": {"Mg": 181, "Ge": 448, "N": 305}, "rms_displacement_along_one_axis_at_298_K_Å": {"Mg": 0.07, "Ge": 0.055, "N": 0.066}, "rms_displacement_along_one_axis_at_0_K_Å": {"Mg": 0.049, "Ge": 0.033, "N": 0.05}, "rms_displacement_by_axis_at_298_K_Å": {"Mg": {"a": 0.07, "b": 0.067, "c": 0.074}, "Ge": {"a": 0.054, "b": 0.055, "c": 0.055}, "N": {"a": 0.066, "b": 0.064, "c": 0.067}}}, "ground_state": {"method": "r²SCAN", "program": "dft", "energy_above_hull_meV_per_atom": 0, "magnetic_order": "none"}, "notes_on_the_results": {"notes": ["The zone's boundary is listed only where a wave doubles the cell. The softest mode there has 64% of its kinetic energy on Ge, 19% on N and 17% on Mg, and moves the atoms mostly along c.", "The remaining notes are on the crystal's structure and ground state.", "An estimate puts this formula's other structure higher. It rests on a stored DFT result in the DFT code's r²SCAN+rVV10, shifted by a fit to the scale of the DFT code's r²SCAN. Only the shift depends on a structure that a learned potential relaxed."]}, "run_times": {"this_property": ["r²SCAN single point (16 atoms, 128 k-points): 25 s on 4 vCPUs (AMD EPYC).", "r²SCAN single point, 156 runs: from 8 s (16 atoms, 128 k-points) to 59 s (64 atoms, 32 k-points) on 16 vCPUs, summing to 70 min.", "r²SCAN DFPT permittivity and Born charges with their ground state (16 atoms, 54 k-points, further k-points of its own for the field's response): 29 s on 16 vCPUs (Intel Xeon).", "phonopy, phonon spectrum and thermal properties from given force constants (16 atoms): 7 s on 4 vCPUs (Intel Xeon).", "phonopy, phonon density of states from given force constants (16 atoms): 3 s on 4 vCPUs (Intel Xeon).", "phonopy, phonon dispersion from given force constants (16 atoms): 2 s on 4 vCPUs (Intel Xeon).", "Together these used 19 vCPU-hours."]}}